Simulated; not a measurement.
{"formula": "WN", "space_group": "Cm", "property": "electron–phonon coupling and superconductivity", "method": {"name": "Harmonic phonons and their coupling to the electrons by linear response in PBEsol, with spin–orbit coupling, and then the isotropic Eliashberg equations, with an assumed μ* of 0.13, the conventional value (arXiv:cond-mat/9604124), which we take at the phonons' root mean square energy", "program": "dft", "known_error": "In our tests on 11 heavy superconductors it gave 0.4 to 3.4 times the measured transition temperatures, and typically 0.8 times."}, "notes": ["The mesh of phonons stands for a supercell 11 Å wide. The electrons' smearing of 0.4 eV, with which the phonons were calculated, can hide a weak charge-density wave. For the sums over the Fermi surface, the phonons and their coupling were interpolated onto a much denser mesh.", "A transition temperature of zero means that none was found down to 0.1 K.", "It's in PBEsol since we don't run r²SCAN's linear response with spin–orbit coupling."], "caution": "Some of these results are doubtful; see the notes after them.", "values": {"electron_phonon_coupling_lambda": 0.14, "lambda_by_the_element_that_moves": {"W": 0.09, "N": 0.05}, "three_lowest_branches_share_of_lambda_percent": 42, "most_strongly_coupled_share_of_the_zone_that_gives_half_of_lambda_percent": 16, "superconducting_temperature_K": 0.0, "superconducting_temperature_at_other_mu_star_K": {"0.10": 0, "0.16": 0}, "superconducting_temperature_anisotropic_K": 0.0, "sommerfeld_coefficient_with_phonon_enhancement_mJ_per_K2_per_mol_of_formula_units": 0.61, "states_of_both_spins_at_fermi_level_per_eV_per_atom": 0.11, "plasma_energy_eV": 2.2, "root_mean_square_fermi_speed_1e6_m_per_s": 0.43, "coupling_weighted_logarithmic_mean_phonon_energy_meV": 29, "coupling_weighted_root_mean_square_phonon_energy_meV": 46, "lambda_times_mean_square_phonon_energy_meV2": 300, "phonon_energy_below_which_half_of_lambda_lies_meV": 24, "highest_phonon_energy_meV": 89}, "structure": {"cell": {"a": 7.153, "b": 2.914, "c": 4.268, "beta": 101.79}, "sites": [["W", "2a", 0, 0, 0], ["W", "2a", 0.3475, 0, 0.4525], ["N", "2a", 0.0587, 0, 0.5245], ["N", "2a", 0.7272, 0, 0.1075]], "relaxed_in": "r²SCAN", "starting_structure": "a calculated one from the Open Quantum Materials Database"}, "ground_state": {"method": "r²SCAN", "program": "dft", "energy_above_hull_meV_per_atom": 31, "magnetic_order": "none"}, "notes_on_the_results": {"notes": ["The values aren't for the structure given, but for the one to which it relaxes again in PBEsol without spin–orbit coupling, where its volume is 1.2% smaller.", "With an eighth of the points on the mesh for the Fermi surface, λ comes out within 1%. The full mesh's density of states is within 3% of the converged one. The phonons' own mesh wasn't refined. At q = (0.5, 0.5, 0), q = (0.5, 0.5, −0.5), q = (1, 0, 0) and q = (1, 0, −0.5) in the reciprocal axes of the cell that is given, where a distortion would double the primitive cell, the phonons are merely interpolated, so an instability there could be missed.", "The remaining notes are on the crystal's structure and ground state.", "The crystal lies 31 meV per atom above another structure of this formula, one from OQMD in space group Pm-3m."]}, "run_times": {"this_property": ["PBEsol single point (4 atoms, 240 k-points): 3 s on 4 vCPUs (Intel Xeon).", "PBEsol relaxation (4 atoms, 972 k-points, 6 steps): 12 s on 4 vCPUs (Intel Xeon).", "PBEsol relaxation (4 atoms, 4,992 k-points, 5 steps): 10 s on 16 vCPUs (AMD EPYC).", "PBEsol+SOC DFPT electron–phonon coupling with its ground state, Boltzmann resistivity and Eliashberg equations (4 atoms, 810 k-points, 30-point q-mesh, 15,360-point fine k- and q-mesh): 2.1 h on 60 vCPUs (Intel Xeon).", "Together these used 124 vCPU-hours."]}}